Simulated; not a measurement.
{"formula": "TlRa2SbO6", "space_group": "Fm-3m", "property": "electric field gradients and quadrupole couplings", "method": {"name": "r²SCAN", "program": "dft", "known_error": "In our tests on 74 crystals, 83 quadrupole couplings of various elements lay typically 10% from the measured ones, and within 25% four times in five, though small ones can be far off."}, "notes": ["The gradients are for atoms at rest. Vzz is the tensor's principal value of largest size. A coupling is the size of eQVzz/h, for the isotope's tabulated quadrupole moment Q (Stone, IAEA, INDC(NDS)-0833, 2021).", "Spin–orbit coupling is left out, which can move the gradients at and beside Tl and Sb. In our tests it moved some heavy elements' by next to nothing, and Bi's in Bi₂Se₃ by over half.", "The remaining notes are on the crystal's structure and ground state.", "Nearly all the compounds of Ra from which the hull is built are copies of like elements' compounds, so a missing competing phase is likelier than usual."], "caution": "The crystal's structure or ground state is in some doubt; see the notes after the results.", "values": {"sites": {"Tl": {"Vzz_1e21_V_per_m2": 0.0}, "Ra": {"Vzz_1e21_V_per_m2": 0.0}, "Sb": {"Vzz_1e21_V_per_m2": 0.0}, "O": {"Vzz_1e21_V_per_m2": 13.0, "asymmetry": 0.0, "Vzz_axis": "along ⟨100⟩ (towards a neighbouring Sb)", "isotope": "17O", "quadrupole_coupling_size_MHz": 8.05, "highest_NQR_line_MHz": 2.42}}}, "structure": {"cell": {"a": 8.519}, "sites": [["Tl", "4a", 0, 0, 0], ["Ra", "8c", 0.25, 0.25, 0.25], ["Sb", "4b", 0.5, 0.5, 0.5], ["O", "24e", 0.2651, 0, 0]], "relaxed_in": "r²SCAN", "starting_structure": "a guess, made by putting other elements into another crystal's structure, with its cell estimated from like compounds, by learned potentials and a fit to DFT's volumes"}, "ground_state": {"method": "r²SCAN", "program": "dft", "energy_above_hull_meV_per_atom": 0, "magnetic_order": "none"}, "notes_on_the_results": {"notes": ["Among the atoms of O, Vzz lies along 3 different directions.", "By Löwdin's projections, O's p orbital along the axis of Vzz holds 1.46 electrons, and the two across it 1.78 each on average. These counts move charge from anions to cations, so they compare only between sites with like neighbours, and to about 0.03 electron. In our tests such counts followed large changes of a gradient, but not always those of about 10%.", "The remaining notes are on the crystal's structure and ground state.", "The ground state's bands, in r²SCAN, touch or overlap only slightly, and that functional can close a real gap."]}, "run_times": {"this_property": ["r²SCAN single point with electric field gradients (10 atoms, 14×14×14 k-mesh): 4 s on 16 vCPUs (AMD EPYC).", "r²SCAN single point with electric field gradients (10 atoms, 11×11×11 k-mesh): 18 s on 4 vCPUs (Intel Xeon).", "r²SCAN single point (10 atoms, 8×8×8 k-mesh): 22 s on 4 vCPUs (Intel Xeon).", "Together these used 3.7 vCPU-minutes."]}}